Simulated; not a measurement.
{"formula": "SrCa7Mn5Ti3O24", "space_group": "Cm", "property": "Bader charges", "method": {"name": "r²SCAN+U (U = 1.7 eV on Mn and 1.4 eV on Ti), with Bader's analysis of the density", "program": "our DFT code", "known_error": "In our tests on over 100 crystals, our DFT code's and VASP's mean charges of an element differed by 0.01 e in the median, and by about 0.3 e at most, in perchlorates, where our DFT code's match a calculation with all the electrons."}, "notes": ["Sites are numbered by element in the order of the structure's list, and are given only where an element's atoms differ by 0.05 e or more.", "A Bader charge is not an oxidation state: in a salt it's usually smaller, and in an alloy it also counts how the atoms share the space.", "Our own script averages the atoms' charges, and gives any maximum of the density on a bond between two like atoms of a non-metal or metalloid to those atoms.", "The remaining notes are on the crystal's structure and ground state.", "In our tests on oxides, the gap in r²SCAN with a U missed measured ones by 0.5 eV on average, and was about as often too wide as too narrow.", "r²SCAN+U can choose the wrong magnetic order, or give one to a crystal that really has none."], "caution": "The crystal's structure or ground state is in some doubt; see the notes after the results.", "values": {"mean_charges_e": {"Sr": 1.6, "Ca": 1.61, "Mn": 2.02, "Ti": 2.38, "O": -1.26}, "charges_of_unlike_sites_e": {"O1": -1.25, "O2": -1.26, "O3": -1.22, "O4": -1.2, "O5": -1.27, "O6": -1.22, "O7": -1.23, "O8": -1.33, "O9": -1.27, "O10": -1.23, "O11": -1.27, "O12": -1.21, "O13": -1.31, "O14": -1.25}, "mean_basin_volumes_Å3": {"Sr": 14.4, "Ca": 11.3, "Mn": 6.6, "Ti": 6.5, "O": 11.9}}, "structure": {"cell": {"a": 10.748, "b": 10.671, "c": 7.506, "beta": 90.06}, "sites": [["Sr", "2a", -0.0007, 0, 0.0008], ["Ca", "2a", 0.0064, 0, 0.4929], ["Ca", "2a", 0.4984, 0, 1.0002], ["Ca", "2a", 0.5082, 0, 0.4922], ["Ca", "4b", 0.2495, 0.2543, 0.4922], ["Ca", "4b", 0.2564, 0.2515, 1.0002], ["Mn", "2a", 0.2543, 0, 0.2476], ["Mn", "2a", 0.7512, 0, 0.2473], ["Mn", "2a", 0.7515, 0, 0.7448], ["Mn", "4b", 0.0024, 0.2513, 0.2475], ["Ti", "2a", 0.254, 0, 0.7453], ["Ti", "4b", 0.0025, 0.2512, 0.745], ["O", "2a", 0.2225, 0, 0.0025], ["O", "2a", 0.2923, 0, 0.4914], ["O", "2a", 0.7149, 0, 0.9978], ["O", "2a", 0.7902, 0, 0.4952], ["O", "4b", 0.0389, 0.249, 0.0021], ["O", "4b", 0.1263, 0.376, 0.2881], ["O", "4b", 0.1275, 0.1252, 0.2913], ["O", "4b", 0.1271, 0.1251, 0.7065], ["O", "4b", 0.1285, 0.3777, 0.7073], ["O", "4b", 0.3728, 0.3717, 0.213], ["O", "4b", 0.3718, 0.3741, 0.7781], ["O", "4b", 0.3784, 0.1248, 0.2019], ["O", "4b", 0.3781, 0.1251, 0.7874], ["O", "4b", 0.4663, 0.2456, 0.4912]], "relaxed_in": "r²SCAN+U (U = 1.7 eV on Mn and 1.4 eV on Ti)", "starting_structure": "a calculated one from the Alexandria database"}, "ground_state": {"method": "r²SCAN+U", "program": "our DFT code", "energy_above_hull_meV_per_atom": 22, "magnetic_order": "ferrimagnetic", "kind_of_order_is_decided_in_this_method": false}, "notes_on_the_results": {"notes": ["The remaining notes are on the crystal's structure and ground state.", "The magnetic order is undecided, since the lowest states are too close to rank with confidence.", "The gap depends on the order: in r²SCAN+U and on the same k-points, another state, with opposed spins and no net moment, has a gap that is 0.24 eV wider."]}, "run_times": {"this_property": ["Our DFT code, r²SCAN+U single point with Bader charges (40 atoms, 96 k-points, spin-polarised): 2.4 min on 16 vCPUs (AMD EPYC)."]}}